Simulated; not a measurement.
{"formula": "Ni2SiO4", "space_group": "Fd-3m", "property": "the elastic constants, and the bulk, shear and Young's moduli", "method": {"name": "small strains, starting from the crystal as relaxed in vdW-DF-cx", "program": "VASP 6.6.1", "run_in": "vdW-DF-cx", "as_run": ["VASP strained the relaxed crystal, in vdW-DF-cx."], "in_general": "The cell is strained slightly along each independent direction, its atoms are relaxed, and the elastic constants are read from the stresses, in the ground state's own method and magnetic order. The moduli are Hill's means for a dense polycrystal at 0 K. They say how a perfect crystal gives at first, and nothing of when it yields or breaks. Our DFT code, VASP or ABINIT gives the forces and stresses, and our own scripts fit the constants to them. Outside our DFT code they also relax the atoms, and they correct VASP's stress for its cutoff."}, "notes": ["VASP strained the relaxed crystal, in vdW-DF-cx."], "structure": {"origin_choice": 2, "cell": {"a": 8.044}, "sites": [["Ni", "16c", 0, 0, 0], ["Si", "8b", 0.375, 0.375, 0.375], ["O", "32e", 0.2553, 0.2553, 0.2553]], "relaxed_in": "vdW-DF-cx", "starting_structure": "a measured one from the Crystallography Open Database"}, "values": {"bulk_modulus_in_GPa": 217, "shear_modulus_in_GPa": 91, "Young's_modulus_in_GPa": 238}, "notes_on_the_results": {"notes": ["Elastic constants in GPa (atoms relaxed under strains of about 1%, averaged over magnetic domains): C₁₁ = 351, C₁₂ = 150, C₄₄ = 84.4.", "A polycrystal, by Hill's mean: bulk modulus 217 GPa, shear modulus 90.5 GPa, Young's modulus 238 GPa, Poisson's ratio 0.32."]}, "run_times": {"this_calculation": ["The learned potential PET-OMat, finite-difference Hessian to precondition DFT's relaxation, 5 runs (28 atoms): 10 to 12 s each on 4 vCPUs (AMD EPYC), summing to 56 s.", "VASP, vdW-DF-cx relaxation in a fixed cell for the elastic constants, 5 runs (28 atoms, 72 k-points, spin-polarised): from 4.8 min (2 steps) to 40 min (10 steps) on 32 vCPUs (AMD EPYC), summing to 86 min.", "Together these used 46 vCPU-hours."]}}